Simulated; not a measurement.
{"formula": "NbPt6Ag", "space_group": "P4/mmm", "property": "plasma frequency and Fermi velocity", "method": {"name": "r²SCAN", "program": "The DFT code and BoltzTraP2 26.3.1", "known_error": "In our tests on 28 metals, its plasma frequencies missed the measured ones by 13% in the median and were mostly too high, most of all in the magnets Fe and FeSn, at 1.7 and 2.6 times the measured."}, "notes": ["BoltzTraP2 interpolated the bands from 1014 irreducible k-points. The sums over the Fermi surface are at 300 K, without spin–orbit coupling. The plasma frequency is Drude's, unscreened. All electrons are taken to have one mean free path λ, which isn't calculated. Correlations that make electrons heavier are left out."], "values": {"plasma_frequency_eV": 4.52, "rms_fermi_velocity_1e5_m_per_s": 3.97, "resistivity_times_mean_free_path_1e-16_ohm_m2": 10.7, "lowest_plasma_frequency_eV": 3.79, "highest_plasma_frequency_eV": 4.84, "resistivity_times_mean_free_path_along_best_axis_1e-16_ohm_m2": 9.74, "resistivity_times_mean_free_path_along_worst_axis_1e-16_ohm_m2": 13.5}, "structure": {"cell": {"a": 3.985, "c": 7.868}, "sites": [["Nb", "1a", 0, 0, 0], ["Pt", "1c", 0.5, 0.5, 0], ["Pt", "1d", 0.5, 0.5, 0.5], ["Pt", "4i", 0, 0.5, 0.2419], ["Ag", "1b", 0, 0, 0.5]], "relaxed_in": "r²SCAN", "starting_structure": "a calculated one from the Alexandria database"}, "ground_state": {"method": "r²SCAN", "program": "dft", "energy_above_hull_meV_per_atom": 0, "magnetic_order": "none"}, "notes_on_the_results": {"notes": ["The plasma frequency is 4.84 eV in the ab plane and 3.79 along c, with a root mean square of 4.52. On their own k-mesh, these sums have 0.77 states per eV and atom at the Fermi level.", "The resistivity times λ is 9.74 × 10⁻¹⁶ Ω m² in the ab plane and 13.5 along c, with a harmonic mean of 10.7."]}, "run_times": {"this_property": ["r²SCAN single point with band energies, 2 runs (8 atoms, 384 k-points): 17 s (bands at 72 k-points) and 25 s (bands at 165 k-points) on 4 vCPUs (AMD EPYC).", "r²SCAN single point with band energies, 5 runs (8 atoms, 384 k-points): from 11 s (bands at 400 k-points) to 18 s (bands at 1,014 k-points) on 16 vCPUs (AMD EPYC), summing to 71 s.", "BoltzTraP2, band interpolation and Boltzmann transport, 4 runs (8 atoms, 9 bands): from 4 s (72 irreducible k-points) to 10 s (1,014 irreducible k-points) on 4 vCPUs (AMD EPYC), summing to 27 s.", "Together these used 24 vCPU-minutes."]}}